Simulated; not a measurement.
{"formula": "Fe2O3", "space_group": "R-3c", "property": "the elastic constants, and the bulk, shear and Young's moduli", "method": {"name": "small strains, starting from the crystal as relaxed in PBE+U (U = 3.5 eV on Fe)", "program": "our DFT code", "run_in": "PBE+U", "as_run": ["Our DFT code strained the relaxed crystal, in PBE+U."], "in_general": "The cell is strained slightly along each independent direction, its atoms are relaxed, and the elastic constants are read from the stresses, in the ground state's own method and magnetic order. The moduli are Hill's means for a dense polycrystal at 0 K. They say how a perfect crystal gives at first, and nothing of when it yields or breaks. Our DFT code, VASP or ABINIT gives the forces and stresses, and our own scripts fit the constants to them. Outside our DFT code they also relax the atoms, and they correct VASP's stress for its cutoff."}, "notes": ["Our DFT code strained the relaxed crystal, in PBE+U."], "values": {"bulk_modulus_in_GPa": 187, "shear_modulus_in_GPa": 78, "Young's_modulus_in_GPa": 206}, "structure": {"cell": {"a": 5.096, "c": 13.94}, "sites": [["Fe", "12c", 0, 0, 0.1444], ["O", "18e", 0.306, 0, 0.25]], "relaxed_in": "PBE+U (U = 3.5 eV on Fe)", "starting_structure": "a measured one from the Crystallography Open Database"}, "notes_on_the_results": {"notes": ["Elastic constants in GPa (atoms relaxed under strains of about 1%, x along a and y in the plane of a and b): C₁₁ = 313, C₁₂ = 149, C₁₃ = 123, C₃₃ = 276, C₄₄ = 73.0, C₁₄ = 13.6.", "A polycrystal, by Hill's mean: bulk modulus 187 GPa, shear modulus 78.2 GPa, Young's modulus 206 GPa, Poisson's ratio 0.32."]}, "run_times": {"this_calculation": ["Our DFT code, PBE+U relaxation in a fixed cell for the elastic constants, 5 runs (10 atoms, 6×6×6 k-mesh, spin-polarised): from 11 s to 27 s (both of those: 4 steps) on 16 vCPUs, summing to 78 s."]}}